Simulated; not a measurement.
{"property": "core-level binding energies and their shifts (XPS)", "surface": "α-cristobalite SiO₂(101) with 4.9 single silanols per nm²", "species": "What this step leaves on the surface.", "step": "First ligand exchange, on α-cristobalite SiO₂(101) with 4.9 single silanols per nm²: BBr₃ binds at O–H and loses Br as HBr", "equation": "O–H* + BBr₃ → O–BBr₂* + HBr", "notation": "A star marks what is bound to the surface.", "molecules": ["BBr₃, boron tribromide", "HBr, hydrogen bromide"], "structure_from": "r²SCAN+rVV10 in our DFT code relaxed it, after a search with a learned potential. In that functional the step's energy is -0.80 eV, where a negative one is downhill. That doesn't show that the step occurs, and the product may have lower forms.", "series": ["Core levels after a step on several surfaces: BBr₃ binds at X–H and loses Br as HBr, changing the surface", "Core levels after a step on α-cristobalite SiO₂(101) with 4.9 single silanols per nm²: MBr₃ binds at O–H and loses Br as HBr, changing the central atom M", "Core levels after a step on α-cristobalite SiO₂(101) with 4.9 single silanols per nm²: BL₃ binds at O–H and loses L as HL, changing the ligand L"], "slab": "The slab was cut from the bulk crystal, with two sheets of tetrahedra. Its lowest layers are held at the bulk's places, and their cut bonds are capped with H. Its top was annealed with the learned potential PET-MAD-S 1.6, and r²SCAN+rVV10 then chose among several forms. Here its cell has 64 O, 32 Si, 15 H, B and 2 Br in all, on 1.63 nm², which makes 0.61 of the added species per nm².", "definition": "A binding energy is the energy that takes one electron out of that atom's core shell, with the other electrons relaxed and the nuclei held, as in the main line of an X-ray photoelectron spectrum (XPS). It counts from the clean face's vacuum level, with the substrate's own lines held where they are on the clean face, as spectra are aligned in practice. A measured spectrum counts from the sample's Fermi level, and so lies several eV lower, so it's the distances between the lines here, the substrate's included, that compare with one. A shift is this line less the other, so that a positive one is a higher binding energy. Its initial-state part is the change in the depth of the shell's Kohn–Sham level without a hole, and its final-state part is the rest, which is negative where the hole is better screened. Satellites, multiplets and vibrations are left out.", "method": "Plane-wave PAW DFT in VASP 6.6.1, in r²SCAN, HSE06 and PBEsol, all on that one structure, with a cutoff of 450 eV, real-space projectors, Gaussian smearing of 0.05 eV, the Γ point, and the Coulomb kernel cut off across the vacuum. The PAW files are O, Si_GW, H, B and Br_GW. Each energy is the difference of two self-consistent total energies, with and without the hole (ΔSCF). The hole is spherical and has no spin, and the rest of the core is frozen. The runs have no spin. The electron leaves the slab. Our own classical correction turns the thin slab, with a hole in every cell, into a thick solid with one hole. It treats the hole as a charge in a layered dielectric (after Komsa and Pasquarello, Phys. Rev. Lett. 110, 095505, 2013), whose permittivity is the slab's own answer to a field in r²SCAN. With a hole the bands' fillings are held, with few or no empty bands, so VASP's warnings of too few bands and of their order are expected. The energy is minimised until a step gains under 3 meV, or for at most 16 steps (twice, if those still gain over 30), in PBEsol from the ground state's orbitals, and then in each other functional from the last one's. That aims at the state which grows out of the ground state, though where the hole pulls an empty level down, electrons can drift into it. Charges are Bader's, from critic2, and count the hole's own. They're only a rough guide to a shift, since a hole makes its atom's basin swell, and the border between two atoms of one element moves easily. So a species' gain of Bader electrons overstates what the hole draws from the slab, most of all where its atom is bonded to the surface. A bond here is a distance within about 0.4 Å of the sum of two covalent radii.", "scale": "The calculation gives only differences, so each functional is made to match one measured line of each element, which no shift depends on: B 1s at 199.98 eV in BCl3 gas (as given by Beach, 1985); Br 3d5/2 at 77.36 eV in HBr gas (as given by Beach, 1985); O 1s at 539.9 eV in H2O gas (as given by Ozaki et al., 2016); Si 2p3/2 at 107.1 eV in SiH4 gas (our estimate from the 107.3 eV that Ozaki et al., 2016 give for Si 2p, which we take for the doublet's centre).", "known_errors": "Our lab check was on OH, water and small molecules on oxides, half of them on TiO₂. r²SCAN missed 14 measured shifts between two lines of one element in one sample by 0.30 eV on average, or 11% of their mean size (HSE06 by 0.31 eV and PBEsol by 0.29 eV), and by 1.1 at most, and had the right sign in 14 of the 14 of 0.2 eV or more. It missed 4 distances between lines of unlike elements by 0.34 eV on average, or 0.16% (HSE06 by 0.26 eV and PBEsol by 0.53 eV), and by 0.5 at most. That met our own marks. It had no case like this one, with such a species on this sort of substrate, so these values' errors may be larger. On the molecules by which we chose the PAW files, r²SCAN's shifts differed on average from those of all-electron PySCF, whose whole core relaxes, by 0.10 eV for B (3%; 5 molecules; 0.12 eV in the final-state part alone), 0.08 eV for Br (3%; 4 molecules; 0.01 eV in the final-state part alone), 0.03 eV for O (2%; 8 molecules; 0.05 eV in the final-state part alone) and 0.18 eV for Si (7%; 6 molecules; 0.11 eV in the final-state part alone). In tests on a few insulators and semiconductors, a line moved by 0.03 eV on average and 0.16 at most with the holes twice as far apart, at the same coverage (21 holes, in PBEsol); by 0.03 eV on average and 0.10 at most with a thicker slab (9 holes, in PBEsol); by 0.01 eV on average and 0.08 at most with a finer k-mesh (15 holes, in PBEsol); by 0.03 eV on average and 0.13 at most with a cutoff of 600 eV and exact projectors (9 holes, in r²SCAN). Between our thin slabs of one compound, the distance of the substrate's own lines from each other varies by up to about 0.4 eV (0.7 in SrTiO₃). No shift of a surface species from a free molecule was checked against measurements, and such a one also has the error of the face's vacuum level. The lines are for this coverage, and include the field of the species in the other cells. In three PBEsol tests outside metals, a quarter of the coverage moved a line by 0.14 to 0.37 eV, or 14 to 27% of the species' change to the vacuum level. A line also depends on its structure: bonds 0.02 Å shorter moved one molecule's Hf 4f by 0.22 eV.", "substrate": {"about": "Its own lines are of a hole on one atom near the clean slab's middle, which is only 4 Å under its outermost atoms, moved by their initial-state shifts to the mean of that element's atoms there.", "binding_energy_eV": {"Si 2p3/2": {"r²SCAN": 108.64, "HSE06": 108.69, "PBEsol": 108.4}, "O 1s": {"r²SCAN": 537.97, "HSE06": 537.95, "PBEsol": 537.94}}, "electronic_permittivity_in_the_slab's_middle_in_r²SCAN": 2.2, "change_of_the_vacuum_level_from_the_clean_face's_in_r²SCAN_eV": 0.12}, "lines": [{"line": "B 1s", "atom": "B1", "which_is": "B in BBr2, bonded to 2 Br, and to O of the surface", "atoms_like_it_with_itself": 1, "bond_lengths_ang": {"Br": [1.91, 1.93], "surface O": [1.33]}, "height_over_the_clean_face's_outermost_heavy_atom_ang": 0.9, "binding_energy_eV": {"r²SCAN": 198.84, "HSE06": 198.83, "PBEsol": 198.79}, "shifts": [{"from": "free BBr3's B bonded to 3 Br", "eV": {"r²SCAN": -0.45, "HSE06": -0.47, "PBEsol": -0.53}, "initial-state_part_in_r²SCAN_eV": -0.22, "final-state_part_in_r²SCAN_eV": -0.23}], "in_r²SCAN": {"bader_charge_without_and_with_the_hole_e": [1.98, 0.86], "species'_gain_of_bader_electrons_with_the_hole": 0.45, "correction_for_the_hole's_images_already_included_eV": 2.18}}, {"line": "Br 3d5/2", "atom": "Br2", "which_is": "Br in BBr2, bonded to B", "atoms_like_it_with_itself": 2, "bond_lengths_ang": {"B": [1.91]}, "height_over_the_clean_face's_outermost_heavy_atom_ang": 1.5, "binding_energy_eV": {"r²SCAN": 75.85, "HSE06": 75.87, "PBEsol": 75.82}, "shifts": [{"from": "free BBr3's Br bonded to B", "eV": {"r²SCAN": -0.86, "HSE06": -0.86, "PBEsol": -0.89}, "initial-state_part_in_r²SCAN_eV": -0.28, "final-state_part_in_r²SCAN_eV": -0.58}], "in_r²SCAN": {"bader_charge_without_and_with_the_hole_e": [-0.58, 0.12], "species'_gain_of_bader_electrons_with_the_hole": 0.13, "range_of_the_like_atoms'_initial-state_shifts_from_this_one_eV": [0.0, 0.13], "correction_for_the_hole's_images_already_included_eV": 2.2}}, {"line": "O 1s", "atom": "O3", "which_is": "surface O bonded to Si, and to B of the species", "atoms_like_it_with_itself": 1, "bond_lengths_ang": {"Si": [1.64], "species B": [1.33]}, "height_over_the_clean_face's_outermost_heavy_atom_ang": -0.3, "binding_energy_eV": {"r²SCAN": 538.64, "HSE06": 538.61, "PBEsol": 538.6}, "shifts": [{"from": "the substrate's own line", "eV": {"r²SCAN": 0.67, "HSE06": 0.66, "PBEsol": 0.66}, "initial-state_part_in_r²SCAN_eV": 0.79, "final-state_part_in_r²SCAN_eV": -0.12}], "in_r²SCAN": {"bader_charge_without_and_with_the_hole_e": [-1.61, -0.93], "correction_for_the_hole's_images_already_included_eV": 2.09}}], "agreement_of_the_functionals": {"shifts_whose_sign_they_agree_on": 3, "shifts_whose_sign_they_disagree_on": 0, "their_mean_span": "0.04 eV, or 6% of the shifts' mean size"}, "clean_face's_top_atoms'_binding_energies_in_r²SCAN_eV": ["O bonded to H and Si, 0.3 Å deep: 538.52", "O bonded to 2 Si, 1.3 Å deep: 538.13", "O bonded to 2 Si, 1.9 Å deep: 538.04", "O bonded to 2 Si, 2.9 Å deep: 537.98"], "structure": {"about": "In Å, with z along the outward normal. The atoms with lines are numbered, and the rest of the species and the slab's nearest atoms follow.", "cell_ang": [[12.857, 0.0, 0.0], [-2.052, 12.692, 0.0], [0.0, 0.0, 21.0]], "atoms": ["B1 0.00 0.00 0.00", "Br2 0.45 -1.76 0.60", "O3 -0.48 0.26 -1.21", "Br 0.19 1.46 1.25", "Si -0.67 -0.40 -2.70", "H -0.40 3.22 -0.36", "O -0.13 0.72 -3.74", "O 0.19 -1.75 -2.82", "O -2.20 -0.79 -2.96", "O 2.97 0.50 -0.86", "H 3.15 -0.44 -0.79", "O 1.87 2.09 -2.62", "Si 0.70 2.11 -3.74", "O -0.96 3.84 -0.84"]}, "run_times": ["the ground state of a slab in VASP, in PBEsol and then r²SCAN and then HSE06, with its answer to a field (114 atoms): 1,394 s on 16 vCPUs (AMD EPYC).", "a core hole of a slab in VASP, in PBEsol and then r²SCAN and then HSE06, 3 runs (114 atoms): 591 to 891 s each on 16 vCPUs (AMD EPYC, Intel Xeon)."]}